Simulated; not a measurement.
{"formula": "C15H9NO6", "space_group": "P-1", "property": "Bader charges", "method": {"name": "r²SCAN+rVV10, with Bader's analysis of the density", "program": "our DFT code", "known_error": "In our tests on over 100 crystals, our DFT code's and VASP's mean charges of an element differed by 0.01 e in the median, and by about 0.3 e at most, in perchlorates, where our DFT code's match a calculation with all the electrons."}, "notes": ["Sites are numbered by element in the order of the structure's list, and are given only where an element's atoms differ by 0.05 e or more.", "A Bader charge is not an oxidation state: in a salt it's usually smaller, and in an alloy it also counts how the atoms share the space.", "Our own script averages the atoms' charges, and gives any maximum of the density on a bond between two like atoms of a non-metal or metalloid to those atoms."], "caution": "The crystal's structure or ground state is in some doubt; see the notes after the results.", "structure": {"cell": {"a": 7.742, "b": 7.99, "c": 11.011, "alpha": 88.02, "beta": 67.29, "gamma": 70.08}, "sites": [["C", "2i", 0.1018, 0.012, 0.1677], ["C", "2i", 0.1155, 0.1487, 0.0886], ["C", "2i", 0.2074, 0.6481, 0.2608], ["C", "2i", 0.2242, 0.7914, 0.3111], ["C", "2i", 0.2327, 0.4815, 0.4348], ["C", "2i", 0.2328, 0.9431, 0.2322], ["C", "2i", 0.2459, 0.3176, 0.4835], ["C", "2i", 0.2393, 0.6247, 0.5005], ["C", "2i", 0.2369, 0.7896, 0.4402], ["C", "2i", 0.2554, 0.5977, 0.6232], ["C", "2i", 0.2635, 0.2951, 0.6044], ["C", "2i", 0.2607, 0.2246, 0.0702], ["C", "2i", 0.2656, 0.4374, 0.6753], ["C", "2i", 0.3786, 0.0156, 0.2143], ["C", "2i", 0.393, 0.1539, 0.1343], ["H", "2i", -0.0156, 0.9589, 0.1824], ["H", "2i", 0.0106, 0.2036, 0.0423], ["H", "2i", 0.1924, 0.6416, 0.1676], ["H", "2i", 0.2381, 0.211, 0.4302], ["H", "2i", 0.2625, 0.7058, 0.6753], ["H", "2i", 0.2764, 0.4173, 0.7705], ["H", "2i", 0.2717, 0.0515, 0.601], ["H", "2i", 0.3781, 0.3923, 0.9909], ["H", "2i", 0.4856, 0.9655, 0.2595], ["O", "2i", 0.2108, 0.4967, 0.3171], ["O", "2i", 0.2443, 0.9206, 0.493], ["O", "2i", 0.2644, 0.359, 0.9955], ["O", "2i", 0.2757, 0.1407, 0.6586], ["O", "2i", 0.3457, 0.835, 0.8201], ["O", "2i", 0.436, 0.6552, 0.9535], ["N", "2i", 0.4544, 0.7766, 0.8795]], "relaxed_in": "r²SCAN+rVV10", "starting_structure": "a measured one from the Crystallography Open Database"}, "values": {"mean_charges_e": {"C": 0.23, "H": 0.23, "O": -0.98, "N": 0.29}, "charges_of_unlike_sites_e": {"C1": -0.03, "C2": 0.01, "C3": 0.5, "C4": 0.04, "C5": 0.44, "C6": 0.04, "C7": 0.02, "C8": 0.0, "C9": 0.98, "C10": -0.01, "C11": 0.58, "C12": 0.64, "C13": -0.02, "C14": 0.0, "C15": 0.29, "H1": 0.1, "H2": 0.1, "H3": 0.13, "H4": 0.12, "H5": 0.11, "H6": 0.09, "H7": 0.65, "H8": 0.65, "H9": 0.16, "O1": -1.19, "O2": -1.23, "O3": -1.19, "O4": -1.21, "O5": -0.48, "O6": -0.57}, "mean_basin_volumes_Å3": {"C": 9.5, "H": 5.0, "O": 15.7, "N": 6.8}}, "ground_state": {"method": "r²SCAN+rVV10", "program": "our DFT code", "energy_above_hull_meV_per_atom": 340, "magnetic_order": "none"}, "notes_on_the_results": {"notes": ["The remaining notes are on the crystal's structure and ground state.", "Its volume ends 6% smaller than in the measured structure from which it began. The calculation leaves out thermal and zero-point expansion.", "In our tests on crystals of molecules, so narrow a gap in r²SCAN+rVV10 was typically 25 to 40% narrower than HSE06's, which may itself be too narrow."]}, "run_times": {"this_property": ["Our DFT code, r²SCAN+rVV10 single point with Bader charges (62 atoms, 75 k-points): 27 s on 16 vCPUs (AMD EPYC)."]}}